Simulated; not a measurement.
{"material": "Bi(0001) on Ta₂O₅(100) (B-type pentoxide structure)", "family": "metal films on oxides and halides", "design": {"metal": "Bi(0001)", "substrate": "Ta2O5(100)"}, "interface": "Bi(0001) on Ta₂O₅(100) (B-type pentoxide structure)", "metal_structure": "α-arsenic", "model": "A clean film on a clean face, at 0 K. It is strained to a common cell with at least six of its atoms to a layer, and never to a smaller one or a multiple of that, even where the two lattices match, so it usually meets the face at many different sites. The work of adhesion is the work to part them, or twice the metal's surface energy if that is less. The contact angle follows from it by the Young–Dupré equation.", "method": "r²SCAN+rVV10 with PAW at 450 eV, in the DFT code. The learned potential PET-MAD searched for the face's reconstruction and the film's placing, and DFT relaxed the lowest that it found, with the ceramic's lower half held and the film's outer layers rigid. There is no dipole correction. Each material's crystal and surface energy, and an insulator's band edges, were calculated once beforehand, and aren't among this design's timed runs.", "check_against_measurements": {"summary": "The work of adhesion was compared with published wetting, mostly read at second hand (Harding 1970, Ogino 1973, Li 1992, Gladkikh 2015, and others). Nearly all is of liquid drops, whose works were divided by 0.78, the median ratio of the liquids' measured tensions to the calculated surface energies. On 46 pairs, changes were 0.73 J/m² off, against 0.84 for predicting none, but changes of substrate alone were no better than predicting none, and Fe, Co and Ni on silica came out about 1 J/m² too low. So the least change is supported only for a change of metal. A single contact angle, fitted to all pairs, does better, at 0.60. Pairs that reacted in the laboratory were left out, though some are allowed here, such as Ti on MgO. The angle was not scored, and the height and the barrier are unchecked. Three pairs that were found later, on Y₂O₃ and BaTiO₃, were missed by 0.4 to 0.6 J/m², and leave those figures nearly as they are. Only 16 of the listed crystals were compared, so the rest are unchecked, as are films of Sb, Bi and compounds.", "properties": {"work of adhesion": {"bar": "missed, with an error in a change of 0.73 J/m² where at most 0.45 was allowed, and 73% of signs right where 80% were needed", "least_change_taken_as_resolved": "0.8 J/m²"}}, "failed": {"a work of adhesion's change between two substrates": "an error in a change of 0.68 J/m², against a bar of 0.45 and 0.60 for predicting no change"}}, "warnings": ["To fit the cell, the film is strained by over 7% in one direction, far more than a thick film would hold. The work to part is that strained film's, while the metal's surface energy, which sets the contact angle and caps the work of adhesion, is the unstrained one.", "A barrier below about 1 eV may be no barrier at all, since r²SCAN's Fermi level stops near its own conduction edge, which lies up to 0.8 eV below HSE06's.", "There is no Hubbard U, and no spin unless the metal is a magnet, so electrons that pass to the oxide's cations are poorly described.", "There is no spin–orbit coupling, which weakens the bonds of metallic bismuth, and lowers the conduction edge of a compound of lead or bismuth."], "work_of_adhesion_J_per_m2": 0.33, "work_to_part_J_per_m2": 0.33, "work_to_part_before_sides_relax_J_per_m2": 0.36, "work_to_part_by_PET_MAD_J_per_m2": 0.17, "given_back_as_sides_relax_J_per_m2": {"film": 0.01, "ceramic": 0.02}, "contact_angle_degrees": 86, "metal_surface_energy_J_per_m2": 0.31, "ceramic_surface_energy_mean_of_both_faces_J_per_m2": 1.26, "first_layer_above_highest_ceramic_atom_angstrom": 2.65, "first_layer_to_nearest_ceramic_atom": {"Bi–O": {"least_angstrom": 3.0, "mean_angstrom": 3.13, "film_atoms": 6, "film_atoms_near_the_least": 6, "near_means_within_angstrom": 0.35}, "Bi–Ta": {"least_angstrom": 3.41, "mean_angstrom": 3.79, "film_atoms": 6, "film_atoms_near_the_least": 3, "near_means_within_angstrom": 0.35}}, "in_the_top_angstrom_of_a_cell_of_the_bare_face": "4 O and 2 Ta", "area_angstrom2": 106.8, "film_principal_strains": [0.0719, -0.0613], "angle_as_laid_between_film_shortest_in_plane_bond_and_face_shortest_repeat_degrees": 0.0, "k_mesh": [5, 1, 1], "electron_barrier_with_HSE06_edges_eV": 0.57, "ceramic_HSE06_gap_on_its_mesh_eV": 4.79, "barrier_range_over_the_middle_atoms_eV": 0.21, "barrier_definition": "The bulk's HSE06 conduction edge, lined up on the electrostatic potential at the slab's middle atoms, less the slab's r²SCAN+rVV10 Fermi level. The range is the span of those atoms' line-ups. That span is between single sites of a thin, relaxed slab, and isn't the mean's error. In 173 test designs the innermost atoms alone moved the mean by at most about 0.25 eV.", "bulk_HSE06_and_r2SCAN_edges_seconds_on_16_CPUs": 100, "crystals": ["Ta₂O₅ is indexed in C2/c, with a = 12.782 Å, b = 4.846 Å, c = 5.512 Å, β = 104.2°, as DFT relaxed it. It started from the Crystallography Open Database's entry 1528678, of Nb2O5, which PET-MAD relaxed first.", "Bi is indexed in R-3m, with a = 4.521 Å, c = 12.034 Å, as DFT relaxed it. It started from the Crystallography Open Database's entry 9009658, which PET-MAD relaxed first."], "structure_relaxed_by_PET_MAD": {"cell_angstrom": [[4.846, 0.0, 0.0], [0.0, 22.049, 0.0], [0.0, 0.0, 35.208]], "elements": ["O", "O", "O", "O", "O", "O", "O", "O", "Ta", "Ta", "Ta", "Ta", "Ta", "Ta", "Ta", "Ta", "O", "O", "O", "O", "O", "O", "O", "O", "O", "O", "O", "O", "O", "O", "O", "O", "O", "O", "O", "O", "O", "O", "O", "O", "Ta", "Ta", "Ta", "Ta", "Ta", "Ta", "Ta", "Ta", "O", "O", "O", "O", "O", "O", "O", "O", "O", "O", "O", "O", "O", "O", "O", "O", "Ta", "Ta", "Ta", "Ta", "Ta", "Ta", "Ta", "Ta", "O", "O", "O", "O", "O", "O", "O", "O", "O", "O", "O", "O", "O", "O", "O", "O", "O", "O", "O", "O", "O", "O", "O", "O", "Ta", "Ta", "Ta", "Ta", "Ta", "Ta", "Ta", "Ta", "O", "O", "O", "O", "O", "O", "O", "O", "Bi", "Bi", "Bi", "Bi", "Bi", "Bi", "Bi", "Bi", "Bi", "Bi", "Bi", "Bi", "Bi", "Bi", "Bi", "Bi", "Bi", "Bi", "Bi", "Bi", "Bi", "Bi", "Bi", "Bi", "Bi", "Bi", "Bi", "Bi", "Bi", "Bi", "Bi", "Bi", "Bi", "Bi", "Bi", "Bi"], "positions_angstrom": [[0.146, 0.429, 5.5], [0.146, 5.942, 5.5], [0.146, 11.454, 5.5], [0.146, 16.966, 5.5], [4.702, 3.185, 5.5], [4.702, 8.697, 5.5], [4.702, 14.21, 5.5], [4.702, 19.722, 5.5], [1.08, 4.433, 6.303], [1.08, 9.945, 6.303], [1.08, 15.458, 6.303], [1.08, 20.97, 6.303], [3.768, 1.677, 6.302], [3.768, 7.189, 6.302], [3.768, 12.701, 6.302], [3.768, 18.213, 6.302], [2.29, 2.927, 6.341], [2.29, 8.439, 6.341], [2.29, 13.951, 6.341], [2.29, 19.464, 6.341], [2.558, 5.682, 6.339], [2.558, 11.194, 6.339], [2.558, 16.707, 6.339], [2.558, 0.17, 6.339], [0.487, 4.53, 8.094], [0.487, 10.042, 8.094], [0.487, 15.554, 8.094], [0.487, 21.066, 8.094], [4.358, 1.773, 8.094], [4.358, 7.285, 8.094], [4.358, 12.797, 8.094], [4.358, 18.31, 8.094], [2.701, 3.645, 9.439], [2.701, 9.157, 9.439], [2.701, 14.669, 9.439], [2.701, 20.181, 9.439], [2.145, 0.889, 9.439], [2.145, 6.401, 9.439], [2.145, 11.913, 9.439], [2.145, 17.425, 9.439], [3.649, 2.117, 9.828], [3.649, 7.629, 9.828], [3.649, 13.141, 9.828], [3.649, 18.653, 9.828], [1.196, 4.873, 9.827], [1.196, 10.385, 9.827], [1.196, 15.897, 9.827], [1.196, 21.409, 9.827], [4.496, 0.32, 10.637], [4.496, 5.832, 10.637], [4.496, 11.344, 10.637], [4.496, 16.856, 10.637], [0.35, 3.076, 10.637], [0.35, 8.588, 10.637], [0.35, 14.1, 10.637], [0.35, 19.612, 10.637], [2.768, 2.002, 11.769], [2.768, 7.512, 11.766], [2.769, 13.026, 11.767], [2.768, 18.538, 11.765], [2.076, 4.758, 11.768], [2.077, 10.27, 11.764], [2.076, 15.782, 11.766], [2.077, 21.296, 11.766], [3.626, 0.195, 12.552], [3.626, 5.707, 12.551], [3.627, 11.22, 12.549], [3.628, 16.73, 12.548], [1.218, 2.953, 12.552], [1.216, 8.464, 12.546], [1.22, 13.977, 12.556], [1.218, 19.488, 12.546], [4.564, 4.183, 12.963], [4.566, 9.696, 12.962], [4.565, 15.207, 12.962], [4.565, 20.722, 12.963], [0.278, 1.429, 12.963], [0.278, 6.941, 12.963], [0.28, 12.453, 12.961], [0.279, 17.966, 12.963], [1.91, 3.302, 14.317], [1.926, 8.817, 14.298], [1.917, 14.332, 14.315], [1.924, 19.85, 14.299], [2.922, 0.55, 14.31], [2.923, 6.051, 14.309], [2.918, 11.58, 14.3], [2.918, 17.082, 14.3], [0.121, 4.894, 16.132], [0.122, 10.408, 16.082], [0.146, 15.947, 16.08], [0.13, 21.452, 16.109], [4.705, 2.15, 16.122], [4.72, 7.647, 16.097], [4.718, 13.176, 16.078], [4.697, 18.705, 16.08], [1.337, 3.385, 16.104], [1.34, 8.907, 16.079], [1.346, 14.422, 16.103], [1.338, 19.929, 16.08], [3.498, 0.633, 16.096], [3.502, 6.145, 16.093], [3.506, 11.67, 16.081], [3.508, 17.173, 16.079], [2.282, 1.893, 16.946], [2.294, 7.412, 16.924], [2.292, 12.916, 16.923], [2.268, 18.43, 16.905], [2.547, 4.653, 16.942], [2.55, 10.164, 16.904], [2.579, 15.68, 16.923], [2.554, 21.185, 16.931], [3.53, 10.827, 19.89], [5.94, 29.174, 19.866], [3.532, 18.212, 19.874], [5.92, 14.518, 19.862], [3.522, 25.543, 19.826], [5.95, 21.914, 19.849], [3.499, 13.399, 21.444], [5.962, 9.685, 21.455], [3.52, 20.782, 21.427], [5.968, 17.076, 21.44], [3.505, 28.068, 21.453], [5.964, 24.451, 21.44], [5.916, 12.569, 24.084], [3.494, 8.894, 24.084], [5.916, 19.918, 24.084], [3.494, 16.243, 24.084], [5.916, 27.268, 24.084], [3.494, 23.593, 24.084], [3.494, 11.344, 25.697], [5.916, 29.718, 25.697], [3.494, 18.693, 25.697], [5.916, 15.018, 25.697], [3.494, 26.043, 25.697], [5.916, 22.368, 25.697], [3.494, 13.794, 28.095], [5.916, 10.119, 28.095], [3.494, 21.143, 28.095], [5.916, 17.468, 28.095], [3.494, 28.493, 28.095], [5.916, 24.818, 28.095], [5.916, 12.569, 29.708], [3.494, 8.894, 29.708], [5.916, 19.918, 29.708], [3.494, 16.243, 29.708], [5.916, 27.268, 29.708], [3.494, 23.593, 29.708]]}, "structure_relaxed_by_DFT": {"cell_angstrom": [[4.846, 0.0, 0.0], [0.0, 22.049, 0.0], [0.0, 0.0, 35.208]], "elements": ["O", "O", "O", "O", "O", "O", "O", "O", "Ta", "Ta", "Ta", "Ta", "Ta", "Ta", "Ta", "Ta", "O", "O", "O", "O", "O", "O", "O", "O", "O", "O", "O", "O", "O", "O", "O", "O", "O", "O", "O", "O", "O", "O", "O", "O", "Ta", "Ta", "Ta", "Ta", "Ta", "Ta", "Ta", "Ta", "O", "O", "O", "O", "O", "O", "O", "O", "O", "O", "O", "O", "O", "O", "O", "O", "Ta", "Ta", "Ta", "Ta", "Ta", "Ta", "Ta", "Ta", "O", "O", "O", "O", "O", "O", "O", "O", "O", "O", "O", "O", "O", "O", "O", "O", "O", "O", "O", "O", "O", "O", "O", "O", "Ta", "Ta", "Ta", "Ta", "Ta", "Ta", "Ta", "Ta", "O", "O", "O", "O", "O", "O", "O", "O", "Bi", "Bi", "Bi", "Bi", "Bi", "Bi", "Bi", "Bi", "Bi", "Bi", "Bi", "Bi", "Bi", "Bi", "Bi", "Bi", "Bi", "Bi", "Bi", "Bi", "Bi", "Bi", "Bi", "Bi", "Bi", "Bi", "Bi", "Bi", "Bi", "Bi", "Bi", "Bi", "Bi", "Bi", "Bi", "Bi"], "positions_angstrom": [[0.146, 0.429, 5.5], [0.146, 5.942, 5.5], [0.146, 11.454, 5.5], [0.146, 16.966, 5.5], [4.702, 3.185, 5.5], [4.702, 8.697, 5.5], [4.702, 14.21, 5.5], [4.702, 19.722, 5.5], [1.08, 4.433, 6.303], [1.08, 9.945, 6.303], [1.08, 15.458, 6.303], [1.08, 20.97, 6.303], [3.768, 1.677, 6.302], [3.768, 7.189, 6.302], [3.768, 12.701, 6.302], [3.768, 18.213, 6.302], [2.29, 2.927, 6.341], [2.29, 8.439, 6.341], [2.29, 13.951, 6.341], [2.29, 19.464, 6.341], [2.558, 5.682, 6.339], [2.558, 11.194, 6.339], [2.558, 16.707, 6.339], [2.558, 0.17, 6.339], [0.487, 4.53, 8.094], [0.487, 10.042, 8.094], [0.487, 15.554, 8.094], [0.487, 21.066, 8.094], [4.358, 1.773, 8.094], [4.358, 7.285, 8.094], [4.358, 12.797, 8.094], [4.358, 18.31, 8.094], [2.701, 3.645, 9.439], [2.701, 9.157, 9.439], [2.701, 14.669, 9.439], [2.701, 20.181, 9.439], [2.145, 0.889, 9.439], [2.145, 6.401, 9.439], [2.145, 11.913, 9.439], [2.145, 17.425, 9.439], [3.649, 2.117, 9.828], [3.649, 7.629, 9.828], [3.649, 13.141, 9.828], [3.649, 18.653, 9.828], [1.196, 4.873, 9.827], [1.196, 10.385, 9.827], [1.196, 15.897, 9.827], [1.196, 21.409, 9.827], [4.496, 0.32, 10.637], [4.496, 5.832, 10.637], [4.496, 11.344, 10.637], [4.496, 16.856, 10.637], [0.35, 3.076, 10.637], [0.35, 8.588, 10.637], [0.35, 14.1, 10.637], [0.35, 19.612, 10.637], [2.769, 2.013, 11.749], [2.769, 7.52, 11.744], [2.772, 13.039, 11.758], [2.772, 18.55, 11.745], [2.074, 4.765, 11.748], [2.076, 10.28, 11.749], [2.071, 15.793, 11.755], [2.074, 21.308, 11.745], [3.619, 0.213, 12.556], [3.622, 5.731, 12.552], [3.616, 11.248, 12.575], [3.618, 16.743, 12.558], [1.224, 2.973, 12.559], [1.219, 8.49, 12.547], [1.233, 13.996, 12.587], [1.223, 19.5, 12.545], [4.569, 4.2, 12.948], [4.567, 9.712, 12.95], [4.561, 15.218, 12.948], [4.568, 20.737, 12.946], [0.274, 1.445, 12.947], [0.273, 6.957, 12.949], [0.281, 12.464, 12.951], [0.279, 17.978, 12.946], [1.928, 3.304, 14.303], [1.948, 8.829, 14.271], [1.895, 14.339, 14.33], [1.942, 19.859, 14.273], [2.904, 0.562, 14.292], [2.897, 6.055, 14.285], [2.926, 11.593, 14.309], [2.917, 17.094, 14.291], [0.126, 4.904, 16.049], [0.125, 10.416, 16.008], [0.175, 16.017, 16.027], [0.16, 21.504, 16.011], [4.686, 2.175, 16.045], [4.709, 7.648, 16.003], [4.681, 13.216, 16.05], [4.643, 18.783, 16.002], [1.329, 3.4, 16.089], [1.325, 8.921, 16.048], [1.319, 14.461, 16.151], [1.325, 19.961, 16.048], [3.499, 0.653, 16.079], [3.5, 6.158, 16.067], [3.51, 11.692, 16.119], [3.508, 17.216, 16.082], [2.256, 1.885, 16.91], [2.279, 7.401, 16.858], [2.242, 12.904, 16.887], [2.19, 18.421, 16.841], [2.553, 4.651, 16.901], [2.552, 10.134, 16.848], [2.628, 15.68, 16.876], [2.594, 21.169, 16.873], [3.699, 11.026, 19.543], [5.864, 29.314, 19.576], [3.663, 18.299, 19.575], [5.857, 14.633, 19.548], [3.622, 25.657, 19.584], [5.88, 22.027, 19.552], [3.463, 13.563, 21.143], [6.092, 9.881, 21.092], [3.48, 20.888, 21.131], [6.067, 17.188, 21.146], [3.456, 28.226, 21.178], [6.03, 24.56, 21.194], [5.952, 12.504, 23.646], [3.529, 8.829, 23.646], [5.952, 19.854, 23.646], [3.529, 16.179, 23.646], [5.952, 27.203, 23.646], [3.529, 23.528, 23.646], [3.529, 11.279, 25.259], [5.952, 29.653, 25.259], [3.529, 18.629, 25.259], [5.952, 14.954, 25.259], [3.529, 25.978, 25.259], [5.952, 22.304, 25.259], [3.529, 13.729, 27.657], [5.952, 10.054, 27.657], [3.529, 21.079, 27.657], [5.952, 17.404, 27.657], [3.529, 28.428, 27.657], [5.952, 24.754, 27.657], [5.952, 12.504, 29.27], [3.529, 8.829, 29.27], [5.952, 19.854, 29.27], [3.529, 16.179, 29.27], [5.952, 27.203, 29.27], [3.529, 23.528, 29.27]]}, "run_times": ["search of a film's placings with PET-MAD (148 atoms): 104 s on 16 vCPUs (AMD EPYC).", "r²SCAN+rVV10 relaxation of a slab, 5 runs (36 to 148 atoms): 28 to 387 s each on 16 vCPUs (AMD EPYC).", "r²SCAN+rVV10 levels of a slab (148 atoms): 99 s on 16 vCPUs (AMD EPYC)."]}